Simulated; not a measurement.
{"film": "amorphous Si₄O₅N₂", "guest": "Ti", "method": "Plane-wave PAW DFT in our DFT code, at Γ, in fixed periodic cells with one added atom of the guest. Many starts were proposed by a learned potential, and r²SCAN found every structure here, with a cutoff of 330 eV, coarse grids and a held total spin. Energies are single points at those structures, with a free spin and the program's search for lower electronic states, in r²SCAN, r²SCAN+rVV10 and PBEsol at 570 eV, and in HSE06 and DD-PBE0 at 510 eV. (The cutoffs are smooth, and the program's warnings quote their upper ends, 10% higher.) Another method may prefer another site, spin or path than r²SCAN's. DD-PBE0 is PBE0 with 1/ε∞ of exact exchange, here 0.39. A full shell with a wide gap was tested for a magnetic state only in r²SCAN. There is no spin–orbit coupling, and no thermal or zero-point term. A cell's highest filled and lowest empty Kohn–Sham levels are given where they lie at the guest, shifted for its images, which can put them outside the gap.", "cells": "The film is modelled by 6 periodic cells, with no surface, which were chosen from 32 for a low energy, a wide gap and few dangling bonds. First learned NEP potentials quenched them from the melt at a median rate of about 4 K/ps and a chosen density, with springs against gas molecules, and the learned PET-MAD-S 1.6 annealed those. r²SCAN, in an earlier build of our DFT code, then aged each by keeping whichever of over 100 local disturbances lowered it, and r²SCAN+rVV10 relaxed it to zero stress. This record uses 2 of them.", "check_against_measurements": "We found no measured energy of solution or charge level to check these against. Ten ions' bonds in silica, two silicate glasses and As₂Se₃ were a mean of 3.7% from those in X-ray absorption, and mostly too long, which missed our mark of 3%. The measured ions have compensating charges nearby, which these lack, and six are in a glass of another composition.", "known_errors": "Cells scatter by a median 0.14 eV, and in 10 trials another seed's first search moved the stablest energy by a mean of 0.15 eV (each about 6% of a typical one), and at worst by 0.65 eV. In cells four times as large, 9 energies at charge +1 moved by a mean of 0.02 eV (about 1%), 16 at +2 by 0.10 eV (2%), and 10 at higher charges by 0.25 eV (5%), and at worst by 0.53 eV. About a tenth of charged sites have a potential that is centred away from the guest, and can be further off. VASP's r²SCAN, at the same structures, differed from 21 energies of solution by a mean of 0.04 eV (1.5%). A search twice as hard found a site over 0.1 eV lower for 16 of 81 charges, and ended that much higher for 3. Real films have rarer and deeper sites, and other defects, than a few small cells do, and their density may differ.", "film_alone": {"atoms_in_a_cell": {"N": 20, "O": 50, "Si": 40}, "density_g_per_cm3": 2.5, "r²SCAN_permittivity_at_Γ_as_a_median_of_three_cells": {"static": 4.71, "optical": 2.55}, "gap_at_Γ_eV": {"r²SCAN": 4.7, "r²SCAN+rVV10": 4.6, "PBEsol": 4.09, "HSE06": 5.65, "DD-PBE0": 7.7}}, "definitions": "An energy of solution is that of moving one atom from its own crystal (hcp Ti, relaxed in each semilocal method on a dense mesh), or from the vacuum, to the lowest site found in a cell. Any electrons go to or from the middle of that method's gap. A real contact sets another Fermi level, and each eV higher adds the charge × 1 eV, so a negative energy needn't mean that the metal dissolves. A charge is the whole cell's, and needn't be the guest's oxidation state. Its images are corrected by Kumagai and Oba's scheme. Charges from 0 to +3 were tried. A learned potential relaxed over 100 starts in a cell, in its voids and its bonds, and at each charge r²SCAN relaxed the lowest few and some others. The guest replaces no atom, so a slow reaction with the film could end lower. A charge has values only if r²SCAN leaves no loose electron, hole or spin in the film in at least half of the cells, though the film's own bonds may take up or give a pair of electrons. A level under 0 or over the gap lies in a band. Two of the film's atoms count as bonded up to 0.33 Å over their covalent radii's sum, unless both are Si, Ge, B or P and they share two or more N, O or C neighbours. A bond is listed as broken or made only if their distance also changes by over 0.5 Å, and a metal's contacts with metals, Si or Ge aren't listed.", "stablest_charge_at_mid-gap": {"r²SCAN": "0", "r²SCAN+rVV10": "0", "PBEsol": "0", "HSE06": "0", "DD-PBE0": "0"}, "its_mean_energy_of_solution_eV": {"from_its_crystal": {"r²SCAN": 0.04, "r²SCAN+rVV10": -0.05, "PBEsol": 0.5}, "from_the_free_atom": {"r²SCAN": -4.6, "r²SCAN+rVV10": -4.93, "PBEsol": -5.32, "HSE06": -4.18, "DD-PBE0": -3.86}}, "references'_moments_μB": {"the_free_atom": {"r²SCAN": 4.0, "r²SCAN+rVV10": 4.0, "PBEsol": 4.0, "HSE06": 2.0, "DD-PBE0": 2.0}}, "mean_charge_levels_over_the_valence_edge_eV": {"r²SCAN": {"+3/+2": 0.17, "+2/+1": 1.44, "+1/0": 1.8}, "r²SCAN+rVV10": {"+3/+2": 0.17, "+2/+1": 1.45, "+1/0": 1.82}, "PBEsol": {"+3/+2": 0.19, "+2/+1": 0.87, "+1/0": 1.66}, "HSE06": {"+3/+2": 0.8, "+2/+1": 2.07, "+1/0": 2.56}, "DD-PBE0": {"+3/+2": 1.8, "+2/+1": 3.33, "+1/0": 3.81}}, "methods_agree_on": {"the_stablest_charge": true, "the_sign_from_its_crystal": false, "the_sign_from_the_free_atom": true}, "by_charge": {"0": {"mean_from_its_crystal_eV": {"r²SCAN": 0.04, "r²SCAN+rVV10": -0.05, "PBEsol": 0.5}, "mean_from_the_free_atom_eV": {"r²SCAN": -4.6, "r²SCAN+rVV10": -4.93, "PBEsol": -5.32, "HSE06": -4.18, "DD-PBE0": -3.86}, "r²SCAN_lowest_sites": {"cell 1": {"from_its_crystal_eV": 1.06, "film's_bonds_changed": {"broken": {"Si–N": 1}, "made": {"Si–Si": 1}}, "neighbours_Å": "N 2.02, O 2.17, O 2.31, N 2.81", "guest's_Bader_charge_e": 1.5, "cell's_moment_μB": 2.0, "guest's_Hirshfeld_moment_μB": 1.81, "highest_filled_level": {"over_the_film's_valence_edge_eV": 2.11, "share_on_the_guest": 0.83}, "lowest_empty_level": {"over_the_film's_valence_edge_eV": 3.55, "share_on_the_guest": 0.86}, "atoms_within_3.6_Å_of_the_guest_xyz": "N -0.21 -1.93 0.55; O -1.84 0.95 -0.67; O 0.30 -0.23 2.27; N -0.27 0.78 -2.68; Si -0.35 -1.80 2.26; O -2.69 -0.08 1.52; Si -1.97 1.01 -2.33; Si -3.16 0.84 0.33; Si -1.26 -3.07 -0.11; O 3.04 1.60 0.57; Si 1.44 0.51 3.17"}, "cell 2": {"from_its_crystal_eV": -0.97, "film's_bonds_changed": {"broken": {"Si–N": 3, "Si–O": 3}, "made": {"Si–O": 2, "Si–Si": 2}}, "neighbours_Å": "O 1.80, N 1.88, N 1.93, N 2.03", "cell's_moment_μB": 0, "lowest_empty_level": {"over_the_film's_valence_edge_eV": 2.46, "share_on_the_guest": 0.74}, "atoms_within_3.6_Å_of_the_guest_xyz": "O 1.27 0.23 -1.25; N -1.39 -0.47 -1.17; N -1.15 1.54 0.17; N 0.85 -0.98 1.56; Si -2.16 1.07 -1.10; Si 2.10 -0.05 2.30; Si -1.52 2.16 1.67; Si -1.29 -1.35 -2.60; O -1.20 1.03 2.80; Si 0.31 -2.49 2.16; Si 2.45 -0.16 -2.30; O 0.05 -2.25 -2.62; O 3.21 0.36 1.23; O 1.43 1.31 2.89"}}}, "+1": {"mean_from_its_crystal_eV": {"r²SCAN": 0.59, "r²SCAN+rVV10": 0.44, "PBEsol": 0.88}, "mean_from_the_free_atom_eV": {"r²SCAN": -4.05, "r²SCAN+rVV10": -4.44, "PBEsol": -4.94, "HSE06": -3.92, "DD-PBE0": -3.82}, "r²SCAN_lowest_sites": {"cell 1": {"from_its_crystal_eV": 0.96, "charge_correction_in_that_eV": 0.39, "film's_bonds_changed": {"broken": {"Si–N": 1, "Si–O": 1}, "made": {"Si–O": 1}}, "neighbours_Å": "O 1.82, N 2.01, O 2.05, O 2.15, O 2.23, O 2.56", "guest's_Bader_charge_e": 1.9, "cell's_moment_μB": 1.0, "guest's_Hirshfeld_moment_μB": 0.86, "highest_filled_level": {"over_the_film's_valence_edge_eV": 1.56, "share_on_the_guest": 0.79}, "lowest_empty_level": {"over_the_film's_valence_edge_eV": 3.08, "share_on_the_guest": 0.71}, "atoms_within_3.6_Å_of_the_guest_xyz": "O 0.25 -1.01 -1.49; N 1.20 -0.24 1.59; O 1.21 1.61 -0.34; O -1.17 -0.86 1.59; O -1.09 1.42 -1.32; O -2.37 -0.64 -0.75; Si 0.00 -0.32 2.74; Si 0.12 2.54 -1.09; Si 1.76 -1.63 -1.57; Si -2.63 -0.88 0.84; Si 2.73 -0.39 0.94; N 2.76 -0.48 -0.79; Si -2.36 0.51 -1.91; Si 2.94 1.29 -1.02; O -0.72 1.07 3.22; O 1.82 -2.93 -0.59"}, "cell 2": {"from_its_crystal_eV": 0.22, "charge_correction_in_that_eV": 0.36, "film's_bonds_changed": {"broken": {"Si–N": 3, "Si–O": 1}, "made": {"Si–O": 2, "Si–Si": 1}}, "neighbours_Å": "N 1.95, N 2.08, N 2.21, N 2.22, O 2.22", "guest's_Bader_charge_e": 1.9, "cell's_moment_μB": 1.0, "guest's_Hirshfeld_moment_μB": 0.89, "highest_filled_level": {"over_the_film's_valence_edge_eV": 0.71, "share_on_the_guest": 0.81}, "lowest_empty_level": {"over_the_film's_valence_edge_eV": 1.89, "share_on_the_guest": 0.78}, "atoms_within_3.6_Å_of_the_guest_xyz": "N 0.96 -1.69 -0.18; N -2.05 -0.17 -0.31; N -0.03 1.36 -1.74; N 1.75 1.28 0.50; O -0.28 -0.96 1.99; Si 1.28 2.18 -0.82; Si 0.91 -2.06 1.50; Si -0.16 0.50 -3.22; Si -2.70 -0.40 -1.85; O 1.01 -0.61 -3.09; Si -3.25 -0.04 0.91; N 0.03 3.37 -0.43; Si -0.99 2.84 -1.65; Si -1.32 -0.49 3.19; O -1.70 -0.07 -3.08; Si 1.69 -2.80 -1.31"}}}, "+2": {"mean_from_its_crystal_eV": {"r²SCAN": 1.49, "r²SCAN+rVV10": 1.29, "PBEsol": 2.06}, "mean_from_the_free_atom_eV": {"r²SCAN": -3.15, "r²SCAN+rVV10": -3.59, "PBEsol": -3.77, "HSE06": -3.17, "DD-PBE0": -3.3}, "r²SCAN_lowest_sites": {"cell 1": {"from_its_crystal_eV": 1.35, "charge_correction_in_that_eV": 1.33, "film's_bonds_changed": {"broken": {"Si–N": 1}, "made": {"Si–O": 1}}, "neighbours_Å": "N 2.06, O 2.17, O 2.37, N 2.62", "guest's_Bader_charge_e": 1.54, "cell's_moment_μB": 2.0, "guest's_Hirshfeld_moment_μB": 1.81, "highest_filled_level": {"over_the_film's_valence_edge_eV": 0.79, "share_on_the_guest": 0.84}, "lowest_empty_level": {"over_the_film's_valence_edge_eV": 2.31, "share_on_the_guest": 0.87}, "atoms_within_3.6_Å_of_the_guest_xyz": "N -0.29 -1.93 0.66; O -1.93 0.89 -0.44; O 0.45 -0.22 2.32; N -0.39 0.71 -2.49; Si -0.16 -1.77 2.35; Si -2.09 0.95 -2.13; Si -1.32 -3.13 0.07; O 2.95 1.53 0.82; Si -3.28 0.88 0.51; N 0.72 -2.13 -2.72; Si 0.03 -0.76 -3.46; O -3.08 -0.10 1.74"}, "cell 2": {"from_its_crystal_eV": 1.64, "charge_correction_in_that_eV": 1.35, "film's_bonds_changed": {"broken": {"Si–N": 2, "Si–O": 1}, "made": {"Si–O": 2}}, "neighbours_Å": "N 1.90, N 1.92, N 2.16, O 2.36, O 2.53", "guest's_Bader_charge_e": 1.85, "cell's_moment_μB": 2.0, "guest's_Hirshfeld_moment_μB": 0.88, "lowest_empty_level": {"over_the_film's_valence_edge_eV": 1.32, "share_on_the_guest": 0.74}, "atoms_within_3.6_Å_of_the_guest_xyz": "N 1.52 -0.88 0.73; N -1.80 0.39 0.56; N 0.47 2.00 -0.65; O -1.12 0.63 -1.98; O 1.48 0.14 -2.05; Si 0.38 1.33 -2.26; Si -2.44 0.39 -1.00; Si 1.86 0.04 2.15; O 0.35 0.17 2.85; Si 2.27 -2.07 -0.31; Si 1.75 2.61 0.44; O -1.01 -2.30 -2.02; O 1.38 -2.58 -1.59; N 2.43 1.71 1.77; Si -2.85 0.65 1.91; Si -0.38 3.54 -0.47"}}}, "+3": {"mean_from_its_crystal_eV": {"r²SCAN": 3.67, "r²SCAN+rVV10": 3.43, "PBEsol": 3.91}, "mean_from_the_free_atom_eV": {"r²SCAN": -0.98, "r²SCAN+rVV10": -1.45, "PBEsol": -1.92, "HSE06": -1.14, "DD-PBE0": -1.25}, "r²SCAN_lowest_sites": {"cell 1": {"from_its_crystal_eV": 3.7, "charge_correction_in_that_eV": 2.98, "film's_bonds_changed": {"broken": {"Si–N": 1}, "made": {"Si–O": 1}}, "neighbours_Å": "N 1.88, O 2.12, N 2.40, O 2.49", "guest's_Bader_charge_e": 1.93, "cell's_moment_μB": 1.0, "guest's_Hirshfeld_moment_μB": 1.02, "lowest_empty_level": {"over_the_film's_valence_edge_eV": -0.42, "share_on_the_guest": 0.8}, "atoms_within_3.6_Å_of_the_guest_xyz": "N -0.30 -1.69 0.76; O -1.86 0.98 -0.22; N -0.34 0.83 -2.23; O 0.43 -0.02 2.45; Si -0.18 -1.56 2.54; Si -2.07 1.10 -1.94; N 0.73 -1.94 -2.47; Si -1.34 -2.99 0.21; Si 0.05 -0.61 -3.29; Si -3.26 1.05 0.70; O 2.98 1.71 0.99"}, "cell 2": {"from_its_crystal_eV": 3.64, "charge_correction_in_that_eV": 2.88, "film's_bonds_changed": {"broken": {"Si–N": 2, "Si–O": 1}, "made": {"Si–O": 2}}, "neighbours_Å": "N 1.91, N 1.93, N 2.16, O 2.35, O 2.55, O 2.86", "guest's_Bader_charge_e": 1.86, "cell's_moment_μB": 1.0, "guest's_Hirshfeld_moment_μB": 0.88, "highest_filled_level": {"over_the_film's_valence_edge_eV": -1.36, "share_on_the_guest": 0.77}, "lowest_empty_level": {"over_the_film's_valence_edge_eV": 0.55, "share_on_the_guest": 0.74}, "atoms_within_3.6_Å_of_the_guest_xyz": "N -1.78 0.40 0.56; N 1.52 -0.94 0.73; N 0.49 2.00 -0.66; O -1.09 0.63 -1.98; O 1.51 0.14 -2.04; Si 0.41 1.33 -2.27; Si -2.43 0.41 -1.01; Si 1.87 0.04 2.13; O 0.37 0.17 2.83; Si 2.28 -2.04 -0.36; Si 1.78 2.60 0.41; O -0.99 -2.29 -2.02; O 1.41 -2.60 -1.62; N 2.46 1.69 1.75; Si -2.83 0.68 1.90; Si -0.36 3.54 -0.50; O -3.13 -0.92 -1.50"}}}}, "doubts": ["Some of these results are doubtful; see the notes after them."], "notes_on_the_results": {"doubts": ["No lower charge than the stablest was tried.", "At charge +2 in cell 2, in r²SCAN, r²SCAN+rVV10, PBEsol, HSE06 and DD-PBE0, much of the spin lies in the film, away from the guest.", "At charge +2 in cell 2, the state in PBEsol, HSE06 and DD-PBE0 has a moment of about 0 μB, but the structure was found with 2."]}, "run_times": ["the guest's starting places, by geometry alone, 2 runs: 8 s each on 4 vCPUs (AMD EPYC 9755).", "relaxations with a learned potential, and not DFT, 16 runs (111 atoms): 5 to 23 s each on one shared H100.", "relaxations at each charge, in r²SCAN at the searches' cutoff, in our DFT code, 2 runs (111 atoms): 167 to 173 s each on one H100.", "single points in r²SCAN, then r²SCAN+rVV10, then PBEsol, with the search for lower states, in our DFT code, 10 runs (110 to 111 atoms): 59 to 320 s each on 8 vCPUs (AMD EPYC, AMD EPYC 9755).", "single points in HSE06, then DD-PBE0, with the search for lower states, in our DFT code, 2 runs (110 atoms): 13 s each on one H200.", "relaxations at each charge, in r²SCAN at the searches' cutoff, in our DFT code, 2 runs (111 atoms): 540 to 751 s each on 4 vCPUs (AMD EPYC 9755).", "single points in HSE06, then DD-PBE0, with the search for lower states, in our DFT code, 8 runs (111 atoms): 26 to 47 s each on one H100.", "relaxations of the film with the guest taken out, in r²SCAN at the searches' cutoff, in our DFT code, 2 runs (110 atoms): 460 to 681 s each on 4 vCPUs (AMD EPYC 9755).", "single points in r²SCAN, with the search for lower states, in our DFT code, 2 runs (110 atoms): 50 to 168 s each on 8 vCPUs (AMD EPYC 9755).", "the free atom in r²SCAN, in our DFT code (1 atoms): 245 s on 8 vCPUs (AMD EPYC).", "the free atom in r²SCAN+rVV10, in our DFT code (1 atoms): 95 s on 8 vCPUs (AMD EPYC).", "the free atom in PBEsol, in our DFT code (1 atoms): 60 s on 8 vCPUs (AMD EPYC).", "the free atom in HSE06, in our DFT code (1 atoms): 80 s on 8 vCPUs (AMD EPYC).", "the free atom in DD-PBE0, in our DFT code (1 atoms): 183 s on 8 vCPUs (AMD EPYC 9755).", "the guest's own crystal, relaxed in r²SCAN, in our DFT code (2 atoms): 14 s on 8 vCPUs (AMD EPYC).", "the guest's own crystal, relaxed in r²SCAN+rVV10, in our DFT code (2 atoms): 18 s on 8 vCPUs (AMD EPYC).", "the guest's own crystal, relaxed in PBEsol, in our DFT code (2 atoms): 10 s on 8 vCPUs (AMD EPYC)."]}